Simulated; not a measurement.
{"material": "amorphous Hf₅₄Y₃₈Al₈ oxynitride with 19% N", "nominal_atomic_percent": {"Al": 3.06, "Hf": 20.64, "N": 11.74, "O": 50.04, "Y": 14.52}, "how_its_cells_were_made": "The learned potential PET-MAD-S 1.6 cooled 6 melts of about 102 atoms (starting temperature 4200 to 4500 K) at 93 to 300 K/ps, with its pressure corrected to DFT's, to 45% of their starting temperature, and then to 300 K in a few ps. VASP, in r²SCAN+rVV10 without spin, then relaxed each glass's atoms and volume at 0 K. Springs kept the hot anions from pairing. So fast a quench leaves more disorder than a real glass has, and the composition may really crystallise or unmix.", "cell": "Number 6 of 6. One cell's values scatter about the glass's.", "atoms_in_the_cell": {"Al": 3, "Hf": 21, "N": 12, "O": 51, "Y": 15}, "structure": {"method": "A learned potential's quench, last relaxed in r²SCAN+rVV10 by our DFT code.", "cubic_cell_side_angstrom": 11.202, "positions_angstrom": {"Al": [[0.71, 2.39, 5.75], [4.6, 8.02, 4.76], [6.64, 7.75, 6.96]], "Hf": [[0.52, 5.11, 2.09], [6.3, 7.75, 10.72], [1.31, 7.26, 4.16], [10.29, 3.04, 8.18], [6.13, 4.04, 6.82], [8.59, 3.63, 1.59], [9.52, 8.22, 5.67], [3.2, 6.56, 0.74], [7.24, 10.19, 4.72], [10.46, 1.24, 0.17], [0.58, 8.47, 7.75], [4.53, 10.9, 2.96], [1.35, 3.59, 10.47], [11.03, 6.42, 10.48], [5.67, 0.07, 8.08], [8.48, 5.95, 8.19], [4.28, 2.89, 9.15], [4.71, 2.81, 1.17], [9.67, 0.49, 3.48], [3.46, 9.04, 7.32], [3.87, 10.42, 10.84]], "N": [[7.51, 8.24, 5.39], [4.79, 0.6, 1.08], [5.79, 2.16, 7.77], [10.74, 6.32, 3.52], [9.67, 10.02, 4.65], [0.07, 2.13, 9.76], [8.48, 4.06, 8.59], [2.89, 0.23, 3.86], [1.55, 5.52, 0.14], [8.58, 1.93, 0.42], [1.62, 10.09, 7.43], [9.75, 9.12, 7.49]], "O": [[5.19, 3.53, 5.1], [9.91, 5.11, 0.89], [0.23, 4.86, 9.03], [4.72, 6.45, 4.06], [0.44, 2.97, 1.05], [10.22, 10.57, 10.81], [2.3, 7.34, 7.85], [6.9, 0.04, 9.71], [0.2, 8.21, 9.72], [9.03, 1.47, 8.31], [2.29, 3.07, 8.65], [9.58, 6.25, 6.56], [5.47, 9.31, 0.42], [0.19, 1.37, 7.11], [6.58, 3.36, 2.11], [3.69, 2.64, 2.91], [5.46, 9.27, 3.8], [0.41, 8.14, 5.75], [7.03, 10.65, 6.72], [9.24, 2.71, 3.19], [2.14, 5.8, 5.38], [5.69, 3.18, 10.56], [7.77, 3.84, 5.63], [5.01, 8.04, 6.5], [8.39, 1.0, 5.06], [10.95, 3.75, 6.3], [4.29, 4.95, 1.65], [8.23, 5.24, 3.04], [6.74, 5.97, 7.17], [2.21, 6.25, 2.62], [4.5, 9.56, 9.01], [4.34, 4.51, 7.83], [1.93, 10.98, 10.84], [1.08, 9.01, 3.13], [3.94, 0.84, 9.32], [7.88, 10.98, 2.76], [2.38, 2.91, 5.76], [9.13, 6.75, 9.92], [2.86, 8.63, 0.63], [7.11, 7.94, 8.74], [2.97, 8.62, 5.13], [5.72, 0.68, 4.23], [4.17, 10.93, 6.7], [0.25, 1.26, 4.46], [10.86, 7.59, 0.94], [6.98, 6.55, 0.99], [3.15, 2.93, 11.08], [1.16, 3.83, 3.44], [4.64, 6.7, 10.61], [11.13, 0.34, 1.96], [8.01, 8.84, 0.34]], "Y": [[4.02, 1.54, 5.45], [9.41, 0.08, 6.8], [6.11, 5.59, 2.67], [1.31, 10.26, 4.9], [7.13, 10.86, 0.68], [9.01, 7.07, 1.86], [7.5, 2.29, 9.6], [1.66, 0.75, 8.78], [1.6, 1.81, 2.69], [9.17, 9.05, 9.69], [3.28, 4.59, 3.99], [9.61, 4.79, 4.86], [7.07, 2.45, 4.16], [0.78, 9.49, 0.94], [2.21, 5.07, 7.36]]}}, "density": {"method": "The volume that VASP's r²SCAN+rVV10 gave after the learned potential's quench.", "known_error": "It was 4% from the measured density (root mean square) in 45 oxide glasses and dense films.", "g_per_cm3": 7.26}, "thermal_conductivity": {"method": "Calculated by the harmonic theory of Allen and Feldman, in r²SCAN+rVV10 without spin, by our plane-wave PAW DFT code. That relaxed the cell's atoms again at its volume, to 0.003 eV/Å, and found its force constants by perturbation theory, at 500 eV and Γ. They were interpolated to 4×4×4 wavevectors, with the long-ranged forces of the Born charges. A mode's diffusivity sums its couplings to the others by the heat flux, and we gave that sum's delta function a Gaussian's standard deviation of 1 meV, which is four spacings of the lower half of the modes. The modes have Bose–Einstein statistics, and the structure is frozen at every temperature. Anharmonicity, the long free paths of sound waves, any electrons' heat and a film's interfaces are left out.", "known_error": "It usually reads low, and it failed its check on films. For about 55 bulk oxide glasses at room temperature, it gave a median 0.8 of the measured value, and 0.65 to 1.1 for eight in ten. About a quarter of those were measured as diffusivities, which we multiplied by our own heat capacities. For 19 oxide and nitride films the median was 0.8 too, but that range was 0.5 to 1.6, and it predicted the changes between one laboratory's films no better than assuming none. In–Zn and In–Ga–Zn oxides read 0.45 to 0.75, and no oxide of Hf or Zr could be checked. Other temperatures are nearly unchecked, and the cold values can be much lower still, as Si₃N₄'s was at 100 K.", "at_300_k_w_per_m_k": 0.751, "along_x_y_and_z_at_300_k_w_per_m_k": [0.799, 0.727, 0.728], "by_temperature_w_per_m_k": {"100 K": 0.391, "150 K": 0.528, "200 K": 0.628, "250 K": 0.7, "300 K": 0.751, "400 K": 0.815, "500 K": 0.85, "600 K": 0.871}}, "dielectric_response": {"method": "Perturbation theory in r²SCAN+rVV10 by our DFT code, on a shifted 2×2×2 mesh, with the ions' part from the harmonic modes at Γ. One soft mode can dominate that part in a cell.", "known_error": "These weren't themselves checked against measurements. In 356 oxide cells both constants were a median 2% above those of a method in VASP, whose static constant erred by about 25% against measured oxides. That one was 1.6 to 1.8 times too high for five of nine films with much La or Zr, and only 0.4 to 0.6 of the four highest measured constants, those of Nb₂O₅, SrTa₂O₆, LaLuO₃ and a bismuth borate.", "electronic_dielectric_constant": 4.45, "static_dielectric_constant": 19.9, "mean_born_charges_e": {"Al": 2.95, "Hf": 4.59, "N": -3.0, "O": -2.48, "Y": 3.81}}, "notes_on_the_results": {"remarks": ["1 of the 6 melts showed Bragg peaks at first, and ended amorphous only when cooled again, faster."]}, "run_times": ["r²SCAN+rVV10 relaxation, perturbation theory with a field and Allen–Feldman sums in our DFT code (102 atoms): 751 s on 16 vCPUs (AMD EPYC)."]}